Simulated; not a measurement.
{"formula": "Li2HPO3·H2O", "space_group": "P2_1/c", "property": "band gap", "method": {"name": "HSE06, without phonons or spin–orbit coupling, but for the values that name the coupling", "program": "dft"}, "structure": {"cell": {"a": 4.985, "b": 8.975, "c": 16.646, "beta": 93.41}, "sites": [["Li", "4e", 0.1771, 0.1478, 0.0468], ["Li", "4e", 0.1887, 0.6796, 0.6114], ["Li", "4e", 0.3047, 0.6686, 0.9461], ["Li", "4e", 0.3069, 0.1569, 0.4399], ["H", "4e", 0.0755, 0.7358, 0.2511], ["H", "4e", 0.2271, 0.0111, 0.8078], ["H", "4e", 0.2271, 0.0632, 0.288], ["H", "4e", 0.3062, 0.0225, 0.6818], ["H", "4e", 0.2884, 0.0802, 0.1984], ["H", "4e", 0.3886, 0.7341, 0.2426], ["P", "4e", 0.2002, 0.0113, 0.602], ["P", "4e", 0.3023, 0.0019, 0.8905], ["O", "4e", 0.1054, 0.5066, 0.8952], ["O", "4e", 0.18, 0.6394, 0.4222], ["O", "4e", 0.185, 0.1425, 0.9276], ["O", "4e", 0.2238, 0.7112, 0.7281], ["O", "4e", 0.2623, 0.1378, 0.2473], ["O", "4e", 0.3021, 0.1481, 0.5581], ["O", "4e", 0.3106, 0.6331, 0.0671], ["O", "4e", 0.3907, 0.0002, 0.1028]], "relaxed_in": "r²SCAN+rVV10", "starting_structure": "a calculated one from the Materials Project"}, "values": {"band_gap_eV": 7.92, "gap_type": "direct", "valence_top_at": "Γ", "conduction_bottom_at": "Γ", "least_direct_gap_eV": 7.92, "band_gap_with_spin_orbit_eV": 7.92}, "ground_state": {"method": "r²SCAN+rVV10", "program": "dft", "energy_above_hull_meV_per_atom": 18, "band_gap_eV": 6.82, "magnetic_order": "none"}, "notes_on_the_results": {"notes": ["Spin–orbit coupling doesn't change the gap in r²SCAN on this structure, and so is taken not to change HSE06's."], "on_the_method": {"known_error": "In our tests on 19 crystals other than halides to which it gave over 6 eV, HSE06 missed the measured gap, mostly an edge of absorption, by 0.65 eV on average, and was usually too narrow."}}, "run_times": {"this_property": ["HSE06 single point with band energies (80 atoms, 8 k-points, bands at 5 k-points): 32 s on 32 vCPUs (AMD EPYC).", "r²SCAN single point, 2 runs (80 atoms): 9 s (16 k-points) and 26 s (60 k-points) on 16 vCPUs (AMD EPYC).", "r²SCAN single point with band energies, 2 runs (80 atoms, 16 k-points): 11 s (bands at 5 k-points) and 33 s (bands at 44 k-points) on 16 vCPUs (AMD EPYC).", "r²SCAN+SOC single point with band energies (80 atoms, 16 k-points, with a search for the band edges over many further k-points): 39 s on 16 vCPUs (AMD EPYC).", "Together these used 49 vCPU-minutes.", "Of these, the runs added for a study of the band edges with spin–orbit coupling (methods run: r²SCAN, r²SCAN+SOC) used 31 vCPU-minutes.", "A calculation may also rest on runs that weren't added for it."]}}